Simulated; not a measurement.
{"formula": "CsNiF3", "space_group": "P6_3/mmc", "property": "effective masses", "method": {"name": "r²SCAN+U without spin–orbit coupling or phonons, as the bare bands' conductivity masses, averaged over each edge's carriers at 300 K", "program": "The DFT code and BoltzTraP2 26.3.1"}, "notes": ["A carrier's mass is the harmonic mean over directions.", "The distance to the next band is the least at one k-point, among the states within 0.1 eV of the edge.", "A density-of-states mass is that of one band with both spins which would hold as many carriers.", "The moments are held in their order, which a real crystal may have lost at 300 K. Another order, even of nearly the same energy, can halve or double a heavy mass.", "These masses can depend strongly on the U, and with the same U two codes differed by a quarter in one of our tests. Real carriers in such a crystal may hop as small polarons, which are left out.", "The remaining notes are on the crystal's structure and ground state.", "In our tests on five chlorides and bromides, the gap in r²SCAN with a U was up to 1.5 eV too narrow. We have tested no fluoride, whose gap may be several eV too narrow.", "r²SCAN+U can choose the wrong magnetic order, or give one to a crystal that really has none."], "caution": "Some of these results are doubtful; see the notes after them.", "structure": {"cell": {"a": 6.24, "c": 5.216}, "sites": [["Cs", "2c", "1/3", "2/3", 0.25], ["Ni", "2a", 0, 0, 0], ["F", "6h", 0.8578, 0.7156, 0.25]], "relaxed_in": "r²SCAN+U (U = 2.4 eV on Ni)", "starting_structure": "a calculated one from the Materials Project"}, "values": {"electron_mass_mₑ": 31, "electron_masses_by_direction_mₑ": {"in the ab plane": 42, "along c": 20}, "electron_density_of_states_mass_mₑ": 19, "effective_density_of_conduction_states_at_300_K_per_cm3": 2e+21, "conduction_bottom_at": "M", "distance_to_the_next_conduction_band_of_its_spin_eV": 0.0, "distance_to_the_conduction_bottom_of_the_other_spin_eV": 0.7, "hole_mass_mₑ": 10, "hole_masses_by_direction_mₑ": {"in the ab plane": 43, "along c": 4.1}, "hole_density_of_states_mass_mₑ": 12, "effective_density_of_valence_states_at_300_K_per_cm3": 1.1e+21, "valence_top_at": "Γ", "distance_to_the_next_valence_band_of_its_spin_eV": 0.0, "distance_to_the_valence_top_of_the_other_spin_eV": 0.12}, "ground_state": {"method": "r²SCAN+U", "program": "dft", "energy_above_hull_meV_per_atom": 8, "magnetic_order": "ferromagnetic", "kind_of_order_is_decided_in_this_method": false}, "notes_on_the_results": {"notes": ["Two bands of one spin meet at the valence top.", "The remaining notes are on the crystal's structure and ground state.", "The crystal lies 8 meV per atom above another structure of this formula, one from the Materials Project in space group R-3m.", "The magnetic order is undecided, since the lowest states are too close to rank with confidence."], "on_the_method": {"known_error": "We have no test on magnets or on bands as narrow as its electrons' and holes', whose masses depend strongly on the functional and the U, and whose real carriers often hop as small polarons."}}, "run_times": {"this_property": ["r²SCAN+U single point with band energies, 4 runs (10 atoms, 252 k-points, spin-polarised): from 8 s (bands at 40 k-points) to 40 s (bands at 320 k-points) on 16 vCPUs (AMD EPYC), summing to 82 s.", "r²SCAN+U single point with band energies, 2 runs (10 atoms, 252 k-points, spin-polarised): 13 s (bands at 1 k-point) and 18 s (bands at 3 k-points) on 4 vCPUs (AMD EPYC).", "BoltzTraP2, band interpolation and Boltzmann transport (10 atoms, 14 bands, 174 irreducible k-points): 9 s on 4 vCPUs (Intel Xeon).", "Together these used 25 vCPU-minutes."]}}